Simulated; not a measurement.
{"material": "amorphous Ta₀.₇Ho₀.₃O₂.₂ on GaN", "family": "amorphous insulators on GaN and silicon carbide", "design": {"channel": "GaN", "host": "Ta", "guest": "Ho", "share": 0.3, "nitrogen": 0}, "what": "one cell of amorphous Ta₀.₇Ho₀.₃O₂.₂", "formula": "Ho9Ta21O66", "method": "Quenched from the melt with the learned potential PET-MAD, which also gave the vibrations, and relaxed with its cell in r²SCAN (our DFT code). The gap with vibrations is from one snapshot, so its difference from the gap at rest is noisy. A gap is at Γ. It passes over one filled level for every 20 anions, and up to as many empty ones that are spread over fewer than ten atoms. The optical permittivity is from r²SCAN in VASP.", "check_against_measurements": {"summary": "Barriers for holes were compared with 18 photoemission values from three groups, mostly of simple oxides on GaN. A change of insulator within one group's values was 0.63 eV off, against 1.03 eV for predicting no change, but among the metal oxides alone it was hardly better than predicting no change. Barriers for electrons failed the same check (1.6 eV off, no better than no change), and oxynitrides, the interface's own dipole and the other properties are unchecked.", "properties": {"barrier for holes": {"bar": "missed, with an error in a change of 0.63 eV, where 0.5 was allowed and predicting no change gives 1.03", "least_change_taken_as_resolved": "0.65 eV"}}, "failed": {"barrier for electrons": "an error in a change of 1.63 eV, against a bar of 0.50 and 1.60 for predicting no change"}}, "known_limit": "Against 12 measured cases on GaN and SiC, ten of this method's conduction edges were within about 0.8 eV, as often high as low. MgO's was about 3 eV too low, and that of an oxide of Al and Ti 1.5 eV too high. So a change in the barrier for electrons between insulators was no better than predicting none. Where our DFT code holds a lanthanide's 4f shell in the core, it uses pslibrary's PAW files with an added f projector. That projector was set by agreement with VASP, so a repeat in VASP isn't wholly independent.", "caveats": ["The learned potential treated Ho as Y. DFT has Ho with its 4f shell in the core, so the edges leave out any 4f levels.", "By our own rule, a cell is partly crystallised if its cations' strongest Bragg peak is over half a perfect crystal's. Glassy ones have 0.15 to 0.4 of it, and some lie between.", "The hybrid's gaps of these glasses can miss those of real films by about 2 eV either way. Silica's is 9.9 eV against a measured 8.9 (Afanas'ev and Stesmans, 2000), and MgO's barriers on GaN are 2.3 eV for holes and 0.1 for electrons, against a measured 1.2 and 2.8 (Supardan and colleagues, 2019)."], "quench_ps": 13.8, "partly_crystallised": false, "density_g_cm3": 7.285, "optical_permittivity_zz": 3.745, "gap_ev": {"r2scan": 3.962, "hse06": 5.039, "dielectric_dependent_pbe0": 5.963, "dielectric_dependent_pbe0_with_vibrations": 5.705}, "cations": {"Ho": {"anions_around": 6.778, "median_bond_angstrom": 2.302}, "Ta": {"anions_around": 5.524, "median_bond_angstrom": 1.965}}, "largest_force_left_ev_angstrom": 0.051, "structure_from_learned_potential": {"lattice_angstrom": [[11.342, 0.0, 0.0], [0.0, 11.342, 0.0], [0.0, 0.0, 11.342]], "sites_fractional": [["O", 0.5436, 0.0289, 0.8993], ["O", 0.0187, 0.1176, 0.4505], ["Ho", 0.3444, 0.1885, 0.6478], ["Ho", 0.1109, 0.483, 0.0966], ["O", 0.6457, 0.5143, 0.3054], ["O", 0.2875, 0.0961, 0.9786], ["O", 0.9156, 0.5574, 0.8154], ["O", 0.0969, 0.8268, 0.1066], ["Ta", 0.7859, 0.9872, 0.6218], ["Ho", 0.0982, 0.5018, 0.7622], ["O", 0.658, 0.1031, 0.6229], ["Ta", 0.6295, 0.6465, 0.1919], ["O", 0.2433, 0.8588, 0.9176], ["Ho", 0.5413, 0.4182, 0.8442], ["O", 0.1874, 0.6412, 0.9635], ["O", 0.9905, 0.3596, 0.6837], ["Ta", 0.2649, 0.645, 0.3007], ["O", 0.7494, 0.993, 0.8032], ["O", 0.192, 0.6541, 0.4623], ["O", 0.5182, 0.5386, 0.1257], ["Ta", 0.9625, 0.9826, 0.352], ["O", 0.009, 0.5968, 0.5998], ["O", 0.6616, 0.9308, 0.1043], ["Ta", 0.5229, 0.9475, 0.209], ["Ta", 0.066, 0.5271, 0.4645], ["O", 0.217, 0.2525, 0.3186], ["Ho", 0.5245, 0.4246, 0.4361], ["O", 0.42, 0.5608, 0.9042], ["O", 0.4405, 0.2602, 0.4861], ["O", 0.3019, 0.0835, 0.4793], ["O", 0.2889, 0.7968, 0.2603], ["O", 0.0254, 0.3316, 0.1853], ["Ho", 0.6526, 0.8534, 0.9182], ["Ta", 0.3234, 0.6871, 0.8803], ["Ta", 0.2102, 0.2604, 0.9338], ["O", 0.2006, 0.4676, 0.5738], ["O", 0.8938, 0.8644, 0.6649], ["Ta", 0.3567, 0.1768, 0.3645], ["O", 0.0455, 0.7342, 0.7863], ["O", 0.0911, 0.0631, 0.2468], ["Ta", 0.0493, 0.2284, 0.303], ["Ta", 0.7546, 0.5791, 0.4336], ["Ta", 0.0592, 0.8163, 0.9364], ["Ta", 0.0149, 0.2282, 0.5929], ["O", 0.6981, 0.4504, 0.5132], ["O", 0.8814, 0.1485, 0.274], ["O", 0.7995, 0.6665, 0.5713], ["O", 0.6197, 0.0905, 0.2446], ["O", 0.5322, 0.772, 0.2219], ["O", 0.2878, 0.3057, 0.7997], ["O", 0.773, 0.69, 0.2806], ["O", 0.4197, 0.9261, 0.0788], ["O", 0.0387, 0.3431, 0.4449], ["O", 0.1004, 0.5862, 0.2833], ["Ta", 0.327, 0.5896, 0.5741], ["Ho", 0.9467, 0.7323, 0.1983], ["O", 0.4508, 0.4943, 0.6171], ["O", 0.6465, 0.8734, 0.6164], ["Ta", 0.3762, 0.9747, 0.8984], ["O", 0.4873, 0.3307, 0.003], ["O", 0.7308, 0.236, 0.8371], ["O", 0.7665, 0.7201, 0.8195], ["O", 0.0245, 0.8362, 0.3596], ["O", 0.87, 0.9276, 0.2153], ["O", 0.4478, 0.3274, 0.2661], ["O", 0.3863, 0.0581, 0.2485], ["O", 0.6958, 0.6879, 0.0434], ["O", 0.8034, 0.1245, 0.0354], ["O", 0.2673, 0.636, 0.7308], ["O", 0.3645, 0.0239, 0.7463], ["O", 0.0005, 0.9586, 0.9016], ["O", 0.829, 0.9776, 0.4601], ["O", 0.9189, 0.5478, 0.0794], ["O", 0.4558, 0.8063, 0.8749], ["O", 0.5079, 0.2485, 0.7487], ["Ta", 0.8205, 0.5918, 0.9507], ["Ta", 0.7702, 0.0623, 0.1756], ["O", 0.261, 0.3362, 0.0823], ["O", 0.3839, 0.5675, 0.4006], ["O", 0.0725, 0.1828, 0.9115], ["Ta", 0.6225, 0.1341, 0.7837], ["O", 0.3981, 0.7509, 0.5704], ["Ta", 0.8919, 0.703, 0.7048], ["Ta", 0.415, 0.406, 0.1261], ["O", 0.8999, 0.119, 0.6608], ["Ho", 0.901, 0.1229, 0.8698], ["O", 0.9126, 0.5364, 0.3971], ["O", 0.114, 0.4062, 0.9245], ["O", 0.9151, 0.7517, 0.9971], ["O", 0.5222, 0.9218, 0.386], ["Ho", 0.2305, 0.9548, 0.1508], ["O", 0.6055, 0.6837, 0.4514], ["O", 0.1519, 0.1799, 0.649], ["O", 0.2958, 0.5422, 0.1717], ["Ta", 0.5379, 0.8158, 0.5088], ["O", 0.7031, 0.4845, 0.9193]]}, "structure_after_r2scan": {"lattice_angstrom": [[11.471, -0.306, -0.025], [-0.306, 11.06, 0.041], [-0.025, 0.041, 11.4]], "sites_fractional": [["O", 0.5512, 0.0314, 0.8945], ["O", 0.0224, 0.1137, 0.4527], ["Ho", 0.3562, 0.1879, 0.6499], ["Ho", 0.1059, 0.4779, 0.0871], ["O", 0.6407, 0.5151, 0.3014], ["O", 0.293, 0.0977, 0.983], ["O", 0.9007, 0.5486, 0.8149], ["O", 0.0977, 0.8254, 0.1101], ["Ta", 0.7928, 0.985, 0.6204], ["Ho", 0.0854, 0.5157, 0.7643], ["O", 0.6785, 0.1088, 0.6218], ["Ta", 0.6285, 0.6515, 0.1914], ["O", 0.2463, 0.8573, 0.9251], ["Ho", 0.5105, 0.4152, 0.8462], ["O", 0.1702, 0.64, 0.9592], ["O", 0.9884, 0.3593, 0.6834], ["Ta", 0.2582, 0.6476, 0.2959], ["O", 0.7538, 0.9908, 0.8038], ["O", 0.1862, 0.66, 0.4579], ["O", 0.5111, 0.5442, 0.1256], ["Ta", 0.9634, 0.9737, 0.3526], ["O", 0.9985, 0.6017, 0.5994], ["O", 0.6639, 0.9297, 0.1007], ["Ta", 0.5259, 0.954, 0.2108], ["Ta", 0.0568, 0.5347, 0.4663], ["O", 0.2184, 0.2536, 0.3317], ["Ho", 0.5143, 0.4386, 0.435], ["O", 0.3946, 0.5518, 0.92], ["O", 0.4461, 0.2621, 0.4882], ["O", 0.3051, 0.0761, 0.4866], ["O", 0.2907, 0.8045, 0.2578], ["O", 0.0292, 0.3252, 0.1833], ["Ho", 0.6517, 0.8533, 0.9179], ["Ta", 0.3157, 0.6866, 0.8861], ["Ta", 0.2216, 0.2618, 0.9257], ["O", 0.1846, 0.4773, 0.5824], ["O", 0.8978, 0.8661, 0.6727], ["Ta", 0.3557, 0.176, 0.3713], ["O", 0.0406, 0.7285, 0.7888], ["O", 0.0946, 0.0594, 0.2493], ["Ta", 0.0532, 0.2259, 0.3051], ["Ta", 0.7517, 0.5819, 0.4315], ["Ta", 0.0596, 0.8104, 0.9411], ["Ta", 0.0261, 0.2337, 0.5906], ["O", 0.6897, 0.4472, 0.5062], ["O", 0.8871, 0.143, 0.2789], ["O", 0.7926, 0.668, 0.5724], ["O", 0.6318, 0.0957, 0.2352], ["O", 0.5323, 0.7751, 0.2237], ["O", 0.3209, 0.3101, 0.8053], ["O", 0.7719, 0.6965, 0.2813], ["O", 0.4232, 0.9351, 0.0807], ["O", 0.0344, 0.3485, 0.442], ["O", 0.0947, 0.5884, 0.2739], ["Ta", 0.3179, 0.5942, 0.5737], ["Ho", 0.9469, 0.7207, 0.1995], ["O", 0.436, 0.4966, 0.6149], ["O", 0.6474, 0.871, 0.6186], ["Ta", 0.3829, 0.9791, 0.9033], ["O", 0.4717, 0.3256, 0.0092], ["O", 0.7586, 0.2354, 0.8363], ["O", 0.7633, 0.7186, 0.8236], ["O", 0.0185, 0.8245, 0.3614], ["O", 0.8735, 0.9209, 0.2133], ["O", 0.4388, 0.334, 0.2693], ["O", 0.391, 0.0603, 0.2549], ["O", 0.6977, 0.6874, 0.0437], ["O", 0.8296, 0.1244, 0.0354], ["O", 0.2665, 0.6423, 0.7337], ["O", 0.3627, 0.0241, 0.7513], ["O", 0.0026, 0.954, 0.9066], ["O", 0.8307, 0.965, 0.4608], ["O", 0.9066, 0.5275, 0.0743], ["O", 0.4539, 0.8052, 0.8811], ["O", 0.527, 0.2487, 0.7458], ["Ta", 0.8089, 0.5804, 0.9511], ["Ta", 0.7803, 0.058, 0.1703], ["O", 0.2487, 0.3322, 0.083], ["O", 0.3698, 0.5709, 0.4012], ["O", 0.0953, 0.1727, 0.8757], ["Ta", 0.6423, 0.1388, 0.7812], ["O", 0.3976, 0.7583, 0.5694], ["Ta", 0.8838, 0.701, 0.7084], ["Ta", 0.404, 0.4079, 0.1277], ["O", 0.9161, 0.1123, 0.6613], ["Ho", 0.9144, 0.119, 0.8652], ["O", 0.9077, 0.5452, 0.393], ["O", 0.1236, 0.4025, 0.9135], ["O", 0.9184, 0.7381, 0.0008], ["O", 0.5299, 0.9277, 0.3868], ["Ho", 0.2345, 0.9603, 0.1497], ["O", 0.5989, 0.6769, 0.4517], ["O", 0.1711, 0.2094, 0.6354], ["O", 0.2882, 0.5439, 0.1684], ["Ta", 0.5405, 0.8154, 0.5071], ["O", 0.6798, 0.4799, 0.9174]]}, "run_times": ["r²SCAN and HSE06 on the channel's crystal in our DFT code (4 atoms): 11 s on 16 vCPUs (Intel Xeon).", "melt, quench and vibrations of the glass with PET-MAD, 6 runs (96 atoms): 1,197 to 1,975 s each on 4 vCPUs (AMD EPYC).", "r²SCAN relaxation of the glass in our DFT code, 6 runs (96 atoms): 202 to 640 s each on 16 vCPUs (AMD EPYC, Intel Xeon).", "levels of the glass in our DFT code, once with HSE06 and twice with dielectric-dependent PBE0, 6 runs (96 atoms): 179 to 404 s each on 16 vCPUs (AMD EPYC, Intel Xeon).", "melt and quench of the insulator on the channel with PET-MAD, 10 runs (273 atoms): 1,028 to 1,624 s each on 16 vCPUs (AMD EPYC).", "r²SCAN relaxation of the stack in our DFT code, 10 runs (363 atoms): 304 to 874 s each on 16 vCPUs (AMD EPYC, Intel Xeon)."]}